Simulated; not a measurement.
{"step": "CH4* → CH3* + H*", "covered_by": "C*, 6 in the cell, or 5.4 a nm²", "face": "Mo(321)", "about": "Part of a network of reactions for the thermal atomic layer deposition of Mo on itself. The slab was cut from the crystal at rev-vdW-DF2's lattice (a = 3.149 Å), and is 8.2 Å thick, with its lowest 45% of atoms held. It has narrow (110) terraces, between close-packed steps. In rev-vdW-DF2's tests of this slab with Cl, CO and an adatom, a finer k-mesh than the energies' moved an energy of adsorption by up to 0.02 eV (0.9%), a wider cell (where the site was the same) by 0.010 eV (0.5%), and more held layers by 0.007 eV (0.4%), where the percentages are of those energies' mean size.", "method": "Plane-wave PAW DFT in our DFT code. rev-vdW-DF2 made the structures and vibrations, from starts that learned potentials proposed, and r²SCAN+rVV10, optB88-vdW and RPBE are single points on those structures. optB88-vdW is close kin to rev-vdW-DF2, so their agreement shows little. RPBE has no dispersion, so it binds large fragments too weakly, to the slab and to each other. A star marks what is adsorbed. Energies are electronic, with no zero-point energy unless they say so. PET-MAD ran with D3 dispersion. The slab is Mo66, with its lowest 30 atoms held, in a cell of 1.11 nm² by 25 Å, with a dipole correction. Its k-mesh is 2×2 shifted for structures and 3×3 for energies, which are extrapolated from a Gaussian smearing of 0.2 eV. Each energy had a search for lower electronic states. rev-vdW-DF2's also tested for a magnet, and the other methods have spin only where it found one. In a bond or a structure the slab's atoms are marked (s) and the layer's (l), and z is from the slab's highest atom under the layer alone. Atoms count as bonded within 1.22 times the sum of their covalent radii plus 0.1 Å, and hollows of different stacking aren't told apart. Wavenumbers are with the slab held still, so by the reduced mass the stretch of a bond to one of its atoms is too low, by up to about half where that atom is much the lighter. The layer is held still too, so the stretch of a heavy atom's bond to one of its light atoms can be several times too low. The layer's copies are spectators, and whatever the equation names is added to them. Every structure has that same count, which stay whole on the slab but are arranged anew, and its energy is taken against the layer alone, as its own search arranged it, which needn't be the lowest way. What is added can squeeze the spectators into the rest of a small cell, which can cost more than on a wide face at this coverage. Only a metal atom that is added, bare or in a complex, may bond to spectators, and not if one of its ligands is their like. Any other bond to one counts as another species, and so as another step. Whether such a layer would form, or last at a process's temperature, isn't tested here. Each reactant and product is at its lowest found, in a cell of its own with the whole layer.", "the_layer_alone_in_rev-vdW-DF2": {"copies_by_their_bonds": {"C to 5 Mo": 5, "C to 4 Mo": 1}, "it_rebuilds_the_face": "It moves atoms of the slab by up to about 1.0 Å."}, "search": "The learned potential PET-MAD began 18 scans and 40 guesses with the bonds half made, tried tops in 112 further arrangements of the spectators, and refined the lowest. DFT tried 3 of its lowest paths, and a lower one may exist. Moves between sites, of the spectators too, are taken to be faster than the step.", "known_errors": ["Against 15 barriers of small molecules on Ru, Rh, Ir and NiAl, derived from measurements (three are those of functionals that match molecular beams, one of them RPBE), the mean absolute error was 0.41 eV (46% of the mean size) in rev-vdW-DF2, 0.50 (55%) in r²SCAN+rVV10, 0.35 (39%) in optB88-vdW and 0.16 (18%) in RPBE. On average rev-vdW-DF2 put the 7 from the gas 0.56 eV (77%) too low, the 5 splittings on the surface 0.29 eV (31%) too low and the 3 recombinations 0.28 eV (22%) too high. In rev-vdW-DF2, 29 differences between them of over 0.2 eV (0.87 on average) were 58% off, and 86% had the right sign. So rev-vdW-DF2 missed our pass mark (0.2 eV and 25%, with differences under 50% off and 85% right in sign). RPBE met it. Trends between faces are barely tested. No measured case had a halogen, a precursor or a large ligand, or was on Mo or a silicide.", "That check is of clean faces. Among spectators only two values were checked, water's binding among O on Ru and CO's barrier to burning among O on Rh (with 0.44 of a layer, against the measured 0.5), and the mean absolute error was 0.18 eV (20% of the mean size) in rev-vdW-DF2, 0.33 (37%) in r²SCAN+rVV10, 0.18 (21%) in optB88-vdW and 0.27 (30%) in RPBE. These are too few for a pass.", "A lower arrangement may exist. A fragment that is no step's reactant has seldom had such a start.", "Of 161 random states and tops on covered faces, a search twice as long from another seed found one lower by over 0.1 eV for 29 (18%), by 1.12 eV at most, and only a higher one for 25. It found one for 1 of the 2 that had none.", "In 14 random cases with no spin in the narrower cells, VASP's r²SCAN+rVV10 gave the saddles' heights over their two ends within 0.008 eV of this program's on average (1.0% of their mean size), and 0.04 eV at worst."], "outcome": "The top is a saddle that was converged on DFT's forces, with a negative curvature along its mode. DFT relaxations from its two sides gave the structures before and after it. Those could stop at 0.05 eV/Å, so either may be a shelf and no true minimum.", "top_above_the_reactants_eV": {"covered": {"rev-vdW-DF2": 0.42, "r²SCAN+rVV10": 0.4, "optB88-vdW": 0.45, "RPBE": 0.42, "range": "0.05 eV, 12% of their mean size (0.05 eV without RPBE)"}, "clean": {"rev-vdW-DF2": 0.53, "r²SCAN+rVV10": 0.49, "optB88-vdW": 0.62, "RPBE": 0.67}}, "top_above_the_free_molecule_eV": {"covered": {"rev-vdW-DF2": -0.02, "r²SCAN+rVV10": -0.14, "optB88-vdW": 0.01, "RPBE": 0.38, "range": "0.52 eV, 378% of their mean size (0.15 eV without RPBE)", "signs": "differ, but only by RPBE's"}, "clean": {"rev-vdW-DF2": 0.3, "r²SCAN+rVV10": 0.16, "optB88-vdW": 0.37, "RPBE": 0.78}}, "top_above_the_products_eV": {"covered": {"rev-vdW-DF2": 1.6, "r²SCAN+rVV10": 1.83, "optB88-vdW": 1.58, "RPBE": 1.51, "range": "0.32 eV, 20% of their mean size (0.25 eV without RPBE)"}, "clean": {"rev-vdW-DF2": 1.42, "r²SCAN+rVV10": 1.53, "optB88-vdW": 1.47, "RPBE": 1.44}}, "reaction_energy_eV": {"covered": {"rev-vdW-DF2": -1.18, "r²SCAN+rVV10": -1.43, "optB88-vdW": -1.13, "RPBE": -1.1, "range": "0.33 eV, 27% of their mean size (0.30 eV without RPBE)", "signs": "agree"}, "clean": {"rev-vdW-DF2": -0.89, "r²SCAN+rVV10": -1.04, "optB88-vdW": -0.86, "RPBE": -0.77}}, "rise_of_the_top_from_the_clean_face_eV": {"rev-vdW-DF2": -0.31, "r²SCAN+rVV10": -0.3, "optB88-vdW": -0.36, "RPBE": -0.41, "range": "0.11 eV, 32% of their mean size (0.06 eV without RPBE)", "signs": "agree"}, "rates": {"about": "By transition-state theory, at kT/h over the highest in free energy of the top and the two sides, with no tunnelling, diffusion or count of equivalent paths. Where two fragments meet, a constant is per site, and is to be multiplied by both coverages. The adsorbate's atoms vibrate harmonically on a rigid slab, with imaginary modes and those under 50 cm⁻¹ raised to that, which understates the entropy of what is loosely bound. They leave out the layer's own vibrations and the entropy of its arrangements.", "°C": [200, 300, 400], "forward": {"rev-vdW-DF2_zero_point_change_to_the_top_eV": -0.15, "rev-vdW-DF2_prefactor_over_the_top_at_300_°C_per_s": "2.4e+12", "log10_rate_constant_per_s": {"rev-vdW-DF2": [9.4, 10.0, 10.4], "r²SCAN+rVV10": [9.6, 10.1, 10.5], "optB88-vdW": [9.0, 9.7, 10.1], "RPBE": [9.4, 10.0, 10.4], "range": [0.6, 0.4, 0.4], "range_without_RPBE": [0.6, 0.4, 0.4]}}, "backward": {"rev-vdW-DF2_zero_point_change_to_the_top_eV": -0.01, "rev-vdW-DF2_prefactor_over_the_top_at_300_°C_per_s": "1.9e+13", "log10_rate_constant_per_s": {"rev-vdW-DF2": [-3.7, -0.7, 1.4], "r²SCAN+rVV10": [-6.2, -2.7, -0.3], "optB88-vdW": [-3.5, -0.5, 1.6], "RPBE": [-2.8, 0.1, 2.1], "range": [3.4, 2.8, 2.4], "range_without_RPBE": [2.7, 2.2, 1.9]}}, "from_the_gas": {"about": "Of an ideal gas that is trapped at every collision, and then either leaves or takes this step, on 15 sites a nm². It assumes a free way to where the path begins, which may be a ready hole in the layer, so the real chance may be orders of magnitude lower.", "collisions_per_site_and_s_at_10_Pa": [20000.0, 18000.0, 17000.0], "log10_chance_per_collision_if_the_way_in_is_free": {"rev-vdW-DF2": [-0.6, -0.7, -0.7], "r²SCAN+rVV10": [-0.1, -0.1, -0.2], "optB88-vdW": [-0.8, -0.9, -0.9], "RPBE": [-4.7, -4.0, -3.6], "range": [4.6, 3.9, 3.4], "range_without_RPBE": [0.7, 0.8, 0.7]}}}, "in_rev-vdW-DF2": {"apart": {"CH4*": "C to 1 Mo", "CH3*": "C to 2 Mo", "H*": "H to 2 Mo"}, "along_the_path": {"before": {"eV_against_the_top_on_the_structures_mesh": -0.42, "parting_C1–H4_Å": 1.12, "bonded": "C to 1 Mo"}, "top": {"eV_against_the_top_on_the_structures_mesh": 0.0, "parting_C1–H4_Å": 1.5, "bonded": "C to 1 Mo; H to 2 Mo"}, "after": {"eV_against_the_top_on_the_structures_mesh": -1.39, "parting_C1–H4_Å": 3.24, "bonded": "C to 2 Mo; H to 1 Mo; H to 2 Mo"}}, "at_the_top": {"bonds_to_the_slab_Å": {"C1–Mo(s)": [2.26], "H4–Mo(s)": [1.83, 2.16]}, "own_bonds_Å": {"C1–H2": 1.11, "C1–H3": 1.1, "C1–H5": 1.1}, "bader_charge_e": -0.32, "bader_charges_e": {"C1": -0.29, "H2": 0.03, "H3": 0.04, "H4": -0.13, "H5": 0.03}, "work_function_eV": {"the_layer_alone": 4.44, "with_it": 4.22}, "wavenumbers_cm-1": "1029i 81 96 153 339 396 762 791 1143 1333 1394 1654 2888 2984 3037", "to_the_nearest_spectators_Å": ["H4–C(l) 3.77", "C1–C(l) 3.91", "H4–C(l) 4.13"], "structure_Å": "C1 0.00 0.00 2.02; H2 0.41 0.97 1.68; H3 0.72 -0.46 2.70; H4 0.18 -1.23 1.17; H5 -0.96 0.12 2.55; Mo(s) -0.89 -0.35 -0.03; Mo(s) 0.39 -2.52 -0.54; C(l) 0.89 -4.54 -0.49; C(l) -2.79 -0.78 -0.60; C(l) 3.80 -2.40 -0.43"}}, "notes": ["CH4* is bound differently on the clean face (no bond to the slab), so the two faces' values are of unlike states."], "doubts": ["The barrier to getting through the layer from the gas has no estimate here, and may be what limits this step."], "notes_on_the_results": {"doubts": ["CH4*, with the layer, moves an atom of the slab by about 0.92 Å, so it doesn't simply lie on the face as that was cut.", "CH3*, with the layer, moves an atom of the slab by about 1.39 Å, so it doesn't simply lie on the face as that was cut.", "H*, with the layer, moves an atom of the slab by about 0.86 Å, so it doesn't simply lie on the face as that was cut.", "The top, with the layer, moves an atom of the slab by about 0.95 Å, so it doesn't simply lie on the face as that was cut.", "The top is taken against the reactant's rearranged layer too."]}, "run_times": ["a search for a fragment's layers with the learned potential PET-MAD (84 atoms): 1,923 s on 16 vCPUs (AMD EPYC).", "anneals by molecular dynamics, and relaxations with a learned potential, and not DFT (72 atoms): 111 s on one shared H100.", "relaxations with a learned potential, and not DFT (72 atoms): 1 s on one shared H100.", "rev-vdW-DF2 relaxation of a slab in our DFT code, 5 runs (72 atoms): 76 to 106 s each on 16 vCPUs (AMD EPYC, Intel Xeon).", "rev-vdW-DF2 single point on a slab in our DFT code, with a search for lower electronic states, 6 runs (72 to 77 atoms): 24 to 571 s each on 16 vCPUs (AMD EPYC, Intel Xeon).", "a search for a fragment's poses with the learned potential PET-MAD (71 atoms): 115 s on 16 vCPUs (AMD EPYC).", "a search for a step's saddles with the learned potential PET-MAD, 2 runs (71 to 77 atoms): 311 to 890 s each on 16 vCPUs (AMD EPYC, Intel Xeon).", "a search for a fragment's poses among spectators with the learned potential PET-MAD (77 atoms): 756 s on 16 vCPUs (Intel Xeon).", "rev-vdW-DF2 search for a saddle and its ends in our DFT code, with the learned potential PET-MAD choosing the steps (77 atoms): 3,470 s on 16 vCPUs (Intel Xeon).", "r²SCAN+rVV10 single point on a slab in our DFT code, with a search for lower electronic states, 3 runs (72 to 77 atoms): 199 to 322 s each on 16 vCPUs (AMD EPYC, Intel Xeon).", "optB88-vdW single point on a slab in our DFT code, with a search for lower electronic states, 3 runs (72 to 77 atoms): 54 to 139 s each on 16 vCPUs (AMD EPYC, Intel Xeon).", "RPBE single point on a slab in our DFT code, with a search for lower electronic states, 3 runs (72 to 77 atoms): 47 to 57 s each on 16 vCPUs (AMD EPYC, Intel Xeon).", "rev-vdW-DF2 force constants of an adsorbate by finite differences in our DFT code (77 atoms): 628 s on 16 vCPUs (AMD EPYC)."]}